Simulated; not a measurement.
{"subject": "Diffusion of one Ni adatom on bare ZrN(100)", "series": ["Adatoms on bare ZrN(100), in which the adatom changes", "Ni adatoms on bare faces of compounds and semiconductors, in which the substrate changes"], "substrate": "The cell has Zr₃₆N₃₆ and one adatom, in 9.71 × 9.71 Å at 90°, and is 22.4 Å high. The slab was cut from the bulk crystal, with 4 atomic layers. The lowest 2 are held at the bulk's places. Its lattice constants are r²SCAN+rVV10's. The clean slab was relaxed in each semilocal method, also from one random shake, which found nothing lower by over 0.02 eV.", "method": {"r²SCAN+rVV10": "Plane-wave PAW in the DFT code, with a cutoff of 510 eV (the middle of a smooth one), 3 × 3 k-points centred on Γ, Gaussian smearing of 0.15 eV extrapolated to zero, and a dipole correction. Spin is collinear, with a free moment. Each site and saddle is converged to 0.03 eV/Å on DFT's own forces, and each saddle's DFT curvature along its path is negative or nearly zero, unless a doubt says otherwise. Forces had an SCF tolerance of 1e-6 eV an atom, which is looser than the default. Each energy had the default, and the program's search for lower electronic states.", "rev-vdW-DF2": "Converged in the same way in the same cell, with a cutoff of 510 eV. Its points began at r²SCAN+rVV10's, and it had no search of its own for other sites or paths.", "RPBE": "Converged in the same way in the same cell, with a cutoff of 510 eV. Its points began at r²SCAN+rVV10's, and it had no search of its own for other sites or paths.", "search": "The learned potential PET-OMat-S v1.0.0, corrected to this case's 18 r²SCAN+rVV10 points, proposed the structures. From 6 unlike places it found 1 site and traced 1 path between sites. Exchange with the surface's atoms isn't covered. Every energy here is DFT's, but which sites a saddle joins, and the stability of each point in other directions, rest on that corrected potential.", "left_out": "The energies have no zero-point or thermal part, and no spin–orbit coupling. The cell is neutral, and the surface has no defects but those named."}, "known_errors": ["Against 87 measured barriers on flat faces, mostly of metals, r²SCAN+rVV10's median error is 26% (0.08 eV), more often too high than too low, which misses our mark of 20%. Between cases that share an adatom or a substrate and differ by over 0.1 eV, it has the right order in 169 of 186 pairs, with a mean error of 47% of the mean difference. The measurements have errors too, and those of different laboratories sometimes differ severalfold. Only 9 of them aren't on metals (Ge(001), Si(001), TiO2(110), graphene), and there the median error is 31% (0.09 eV), or 26% in PBEsol.", "Against 26 measured adsorption energies of metal atoms, nearly all on metals, r²SCAN+rVV10's median error is 26% (0.53 eV; always guessing the measured median gives 15%), and it binds too strongly in 21. That misses our mark of 10%.", "A harder search from other starts, begun on another potential, was made for 19 random cases of this sort (4 slower ones, on the less symmetric faces above all, had not ended, and may do worse). It changed 1 of 18 barriers by over 0.03 eV (+0.12 eV), and 3 more had a value in only one of the searches. Rearranged structures are only met by chance, and it met one over 0.1 eV below the usual search's lowest in 4 of those cases. In one its lowest site was 0.1 eV (3%) lower.", "Thicker or wider slabs of this sort weren't tried with an adatom."], "meanings": "An adsorption energy is from the clean slab and the free atom, and is negative where the atom binds. A barrier for hopping is the highest saddle on the lowest route that was found from the adatom's lowest site to a copy of it, less that site's energy. A structure counts as rearranged, and not as a site, if an atom of the slab has left its place, or if the adatom lies over 2 Å below where it would touch the slab from above (by covalent radii).", "doubts": ["Some of these results are doubtful; see the notes after them."], "energies_eV": {"barrier for hopping, in the easiest direction": {"r²SCAN+rVV10": 0.802, "rev-vdW-DF2": 0.596, "RPBE": 0.503}, "adsorption energy": {"r²SCAN+rVV10": -3.32, "rev-vdW-DF2": -3.476, "RPBE": -2.761}}, "agreement_between_methods": ["The barrier for hopping spans 0.299 eV among these 3 methods, or 47% of their mean size.", "The adsorption energy spans 0.715 eV among these 3 methods, or 22% of their mean size.", "They agree on the sign of each energy that more than one of them gives."], "rates_per_second": {"about": "At 25, 100, 250 and 400 °C, for crossing one copy of that saddle from the site that its barrier counts from, by transition-state theory with no tunnelling or recrossing. Every method takes r²SCAN+rVV10's prefactors, which treat the adatom alone, on a held slab, as a quantum harmonic oscillator. The prefactors haven't been checked against measurements, and an error of 0.1 eV in a barrier changes a rate 49-fold at 25 °C and 5.6-fold at 400 °C.", "hopping, in the easiest direction": {"prefactor": "1.9e12, 1.9e12, 1.9e12, 1.9e12 (from vibrations of 1.8, 1.8 and 7.4 THz at the site, and 2.6 and 5.1 THz across the saddle)", "r²SCAN+rVV10": "5.3e-2, 2.8e1, 3.5e4, 1.9e6", "rev-vdW-DF2": "1.6e2, 1.7e4, 3.4e6, 6.5e7", "RPBE": "6.1e3, 3.1e5, 2.7e7, 3.2e8", "fastest_over_slowest": "1.1e5, 1.1e4, 7.6e2, 1.7e2"}}, "routes_in_r²SCAN+rVV10": {"barrier for hopping, in the easiest direction": "Routes of this height span the whole plane. On the corrected potential one of them has 1 move, of 3.2 Å, and advances by (-3.2, 0.0) Å."}, "sites_and_saddles_in_r²SCAN+rVV10": {"lowest site": {"nearest_neighbours_A": "1 N at 1.83, 3 Zr at 2.86, 1 Zr at 2.87", "height_over_the_clean_slab's_outermost_atom_A": 1.62, "most_displaced_atom_of_the_slab": "N, by 0.21 Å", "adatom's_Bader_charge_e": -0.58, "adatom's_Hirshfeld_moment_muB": 0.88, "cell's_moment_muB": 0.48, "change_in_the_work_function_eV": 0.96, "atoms_around_the_adatom_A": "Ni 0.00 0.00 0.00; N 0.00 0.01 -1.83; Zr -1.63 -1.63 -1.69; Zr 1.64 -1.63 -1.69; Zr -1.63 1.64 -1.69; Zr 1.64 1.64 -1.69; N 0.00 -3.25 -1.66; N -3.25 0.01 -1.66; N 3.26 0.01 -1.65; N 0.00 3.26 -1.65; Zr 0.00 0.01 -3.96"}, "saddle of the hop": {"energy_over_the_lowest_site_eV": 0.802, "nearest_neighbours_A": "1 Zr at 2.52, 1 Zr at 2.53", "height_over_the_clean_slab's_outermost_atom_A": 1.99, "most_displaced_atom_of_the_slab": "Zr, by 0.18 Å", "adatom's_Bader_charge_e": -0.69, "adatom's_Hirshfeld_moment_muB": 0.0, "change_in_the_work_function_eV": 0.92, "adatom's_rough_share_of_the_motion_along_the_path": 0.94, "atoms_around_the_adatom_A": "Ni 0.00 0.00 0.00; Zr 0.00 1.59 -1.96; Zr 0.00 -1.59 -1.96; N -1.71 0.00 -2.13; N 1.71 0.00 -2.13; N -1.61 3.23 -2.00; N 1.61 3.23 -2.00; N -1.61 -3.23 -2.00; N 1.61 -3.23 -2.00"}}, "clean_surface": {"work_function_eV": {"r²SCAN+rVV10": 2.27, "rev-vdW-DF2": 2.72, "RPBE": 2.16}, "top_layer's_d_band_centre_from_the_Fermi_level_eV": {"r²SCAN+rVV10": {"Zr": 1.39}}}, "free_atom": {"moment_muB": {"r²SCAN+rVV10": 2.0, "rev-vdW-DF2": 2.0, "RPBE": 2.0}}, "notes_on_the_results": {"doubts": ["For the lowest site, saddle of the hop and clean slab, the program warned in r²SCAN+rVV10 that some electron density remains in the middle of the vacuum.", "For the lowest site, saddle of the hop and clean slab, the program warned in rev-vdW-DF2 that some electron density remains in the middle of the vacuum.", "For the free atom, the program warned in rev-vdW-DF2 that it couldn't confirm the electronic state as the lowest.", "For the lowest site, saddle of the hop and clean slab, the program warned in RPBE that some electron density remains in the middle of the vacuum."]}, "run_times": ["r²SCAN+rVV10 relaxation of a clean slab (72 atoms): 314 s on 16 vCPUs (AMD EPYC).", "search for sites and paths on the learned potential PET-OMat-S v1.0.0 (73 atoms): 39 s on 8 vCPUs (Intel Xeon).", "r²SCAN+rVV10 single points that steer the search in the DFT code, 3 runs (73 atoms): 19 to 22 s each on one H100.", "search for sites and paths on the learned potential PET-OMat-S v1.0.0, corrected to the DFT points so far, 2 runs (73 atoms): 124 to 151 s each on 8 vCPUs (AMD EPYC, Intel Xeon).", "r²SCAN+rVV10 points that settle a minimum, and its search for lower states, in the DFT code (73 atoms): 49 s on one H100.", "r²SCAN+rVV10 points that settle a saddle, and its search for lower states, in the DFT code (73 atoms): 78 s on one H100.", "r²SCAN+rVV10 single point of a clean slab, with the search for lower states, in the DFT code (72 atoms): 300 s on 16 vCPUs (AMD EPYC).", "r²SCAN+rVV10 states of a free atom in the DFT code (1 atoms): 150 s on 8 vCPUs (AMD EPYC).", "r²SCAN+rVV10 single points for the adatom's vibrations in the DFT code, 2 runs (73 atoms): 24 to 47 s each on one H100.", "rev-vdW-DF2 relaxation of a clean slab, 2 runs (72 atoms): 18 to 188 s each on 16 vCPUs (AMD EPYC).", "rev-vdW-DF2 single point of a clean slab, with the search for lower states, in the DFT code (72 atoms): 168 s on 16 vCPUs (AMD EPYC).", "rev-vdW-DF2 states of a free atom in the DFT code (1 atoms): 324 s on 8 vCPUs (AMD EPYC).", "rev-vdW-DF2 points that settle a minimum, and its search for lower states, in the DFT code (73 atoms): 27 s on one H100.", "rev-vdW-DF2 points that settle a saddle, and its search for lower states, in the DFT code (73 atoms): 57 s on one H100.", "RPBE relaxation of a clean slab, 2 runs (72 atoms): 15 to 161 s each on 16 vCPUs (AMD EPYC).", "RPBE single point of a clean slab, with the search for lower states, in the DFT code (72 atoms): 232 s on 16 vCPUs (AMD EPYC).", "RPBE states of a free atom in the DFT code (1 atoms): 23 s on 8 vCPUs (AMD EPYC).", "RPBE points that settle a minimum, and its search for lower states, in the DFT code (73 atoms): 56 s on one H100.", "RPBE points that settle a saddle, and its search for lower states, in the DFT code (73 atoms): 117 s on one H100."]}